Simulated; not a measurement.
{"step": "RuO4* → RuO3* + O*", "covered_by": "O*, 6 in the cell, or 5.9 a nm²", "face": "Ru(0001)", "about": "Part of a network of reactions for the thermal atomic layer deposition of Ru on itself. The slab was cut from the crystal at rev-vdW-DF2's lattice (a = 2.711, c = 4.276 Å), and is 6.4 Å thick, with its lowest 50% of atoms held. In rev-vdW-DF2's tests of this slab with Cl, CO and an adatom, a finer k-mesh than the energies' moved an energy of adsorption by up to 0.01 eV (0.5%), a wider cell (where the site was the same) by 0.01 eV (0.6%), and more held layers by 0.07 eV (3.3%), where the percentages are of those energies' mean size.", "method": "Plane-wave PAW DFT in our DFT code. rev-vdW-DF2 made the structures and vibrations, from starts that learned potentials proposed, and r²SCAN+rVV10, optB88-vdW and RPBE are single points on those structures. optB88-vdW is close kin to rev-vdW-DF2, so their agreement shows little. RPBE has no dispersion, so it binds large fragments too weakly, to the slab and to each other. A star marks what is adsorbed. Energies are electronic, with no zero-point energy unless they say so. PET-MAD ran with D3 dispersion. The slab is Ru64, with its lowest 32 atoms held, in a cell of 1.02 nm² by 22.5 Å, with a dipole correction. Its k-mesh is 2×2 shifted for structures and 3×3 shifted for energies, which are extrapolated from a Gaussian smearing of 0.2 eV. Each energy had a search for lower electronic states. rev-vdW-DF2's also tested for a magnet, and the other methods have spin only where it found one. In a bond or a structure the slab's atoms are marked (s) and the layer's (l), and z is from the slab's highest atom under the layer alone. Atoms count as bonded within 1.22 times the sum of their covalent radii plus 0.1 Å, and hollows of different stacking aren't told apart. Wavenumbers are with the slab held still, so by the reduced mass the stretch of a bond to one of its atoms is too low, by up to about half where that atom is much the lighter. The layer is held still too, so the stretch of a heavy atom's bond to one of its light atoms can be several times too low. The layer's copies are spectators, and whatever the equation names is added to them. Every structure has that same count, which stay whole on the slab but are arranged anew, and its energy is taken against the layer alone, as its own search arranged it, which needn't be the lowest way. What is added can squeeze the spectators into the rest of a small cell, which can cost more than on a wide face at this coverage. Only a metal atom that is added, bare or in a complex, may bond to spectators, and not if one of its ligands is their like. Any other bond to one counts as another species, and so as another step. Whether such a layer would form, or last at a process's temperature, isn't tested here. Each reactant and product is at its lowest found, in a cell of its own with the whole layer. But RuO4* was sought by landing the free molecule, so a lower form may lie behind a barrier. A path may pass through such a form, and the values still count from the given one.", "the_layer_alone_in_rev-vdW-DF2": {"copies_by_their_bonds": {"O to 3 Ru": 6}}, "search": "The learned potential PET-MAD began 18 scans and 40 guesses with the bonds half made, tried tops in 64 further arrangements of the spectators, and refined the lowest. DFT tried 2 of its lowest paths, and a lower one may exist. Moves between sites, of the spectators too, are taken to be faster than the step.", "known_errors": ["Against 15 barriers of small molecules on Ru, Rh, Ir and NiAl, derived from measurements (three are those of functionals that match molecular beams, one of them RPBE), the mean absolute error was 0.41 eV (46% of the mean size) in rev-vdW-DF2, 0.50 (55%) in r²SCAN+rVV10, 0.35 (39%) in optB88-vdW and 0.16 (18%) in RPBE. On average rev-vdW-DF2 put the 7 from the gas 0.56 eV (77%) too low, the 5 splittings on the surface 0.29 eV (31%) too low and the 3 recombinations 0.28 eV (22%) too high. In rev-vdW-DF2, 29 differences between them of over 0.2 eV (0.87 on average) were 58% off, and 86% had the right sign. So rev-vdW-DF2 missed our pass mark (0.2 eV and 25%, with differences under 50% off and 85% right in sign). RPBE met it. Trends between faces are barely tested. No measured case had a halogen, a precursor or a large ligand, or was on Mo or a silicide.", "In all 26 whole reactions that were checked against tabulated enthalpies (of metal halides, carbonyls and RuO₄), all four methods put the way from the gaseous precursor to the film too far uphill, by a mean 1.6 to 1.9 eV a molecule (47% to 57% of the mean size). Their spread doesn't show this error, and how it's shared among the steps is unknown.", "That check is of clean faces. Among spectators only two values were checked, water's binding among O on Ru and CO's barrier to burning among O on Rh (with 0.44 of a layer, against the measured 0.5), and the mean absolute error was 0.18 eV (20% of the mean size) in rev-vdW-DF2, 0.33 (37%) in r²SCAN+rVV10, 0.18 (21%) in optB88-vdW and 0.27 (30%) in RPBE. These are too few for a pass.", "A lower arrangement may exist. A fragment that is no step's reactant has seldom had such a start.", "Of 161 random states and tops on covered faces, a search twice as long from another seed found one lower by over 0.1 eV for 29 (18%), by 1.12 eV at most, and only a higher one for 25. It found one for 1 of the 2 that had none.", "In 14 random cases with no spin in the narrower cells, VASP's r²SCAN+rVV10 gave the saddles' heights over their two ends within 0.008 eV of this program's on average (1.0% of their mean size), and 0.04 eV at worst."], "outcome": "In DFT a rough band between a minimum of the reactants and one of the products showed no saddle above both, so the top is the highest minimum on it.", "top_above_the_reactants_eV": {"covered": {"rev-vdW-DF2": 0.0, "r²SCAN+rVV10": 0.01, "optB88-vdW": 0.0, "RPBE": -0.01, "range": "0.02 eV, of values near zero (0.01 eV without RPBE)"}, "clean": {"rev-vdW-DF2": 0.13, "r²SCAN+rVV10": 0.08, "optB88-vdW": 0.14, "RPBE": 0.22}}, "top_above_the_free_molecule_eV": {"covered": {"rev-vdW-DF2": -3.45, "r²SCAN+rVV10": -4.13, "optB88-vdW": -3.42, "RPBE": -1.49, "range": "2.64 eV, 85% of their mean size (0.71 eV without RPBE)", "signs": "agree"}, "clean": {"rev-vdW-DF2": -4.57, "r²SCAN+rVV10": -5.36, "optB88-vdW": -4.55, "RPBE": -2.63}}, "rise_of_the_top_from_the_clean_face_eV": {"rev-vdW-DF2": 1.12, "r²SCAN+rVV10": 1.22, "optB88-vdW": 1.13, "RPBE": 1.15, "range": "0.10 eV, 9% of their mean size (0.10 eV without RPBE)", "signs": "agree"}, "entrance": "PET-MAD pressed the molecule through the layer onto the slab and lifted it off in several ways, and DFT relaxed only the highest point of the lowest one or two, with the height of its centre held and springs that keep its bonds from stretching far, which can raise it. A point whose layer then moved by over 0.8 Å is passed over, so the easiest way in may be lower. It lay 2.1 Å from the slab, and at -0.64 eV against the free molecule in rev-vdW-DF2. So no clear barrier over the gas was seen, but the potential may hide one further in. In rev-vdW-DF2 it takes 1.1 eV/Å to hold it there, so it's on a steep slope, and the top lies elsewhere.", "rates": {"about": "By transition-state theory, at kT/h over the highest in free energy of the top and the two sides, with no tunnelling, diffusion or count of equivalent paths. Where two fragments meet, a constant is per site, and is to be multiplied by both coverages. The adsorbate's atoms vibrate harmonically on a rigid slab, with imaginary modes and those under 50 cm⁻¹ raised to that, which understates the entropy of what is loosely bound. They leave out the layer's own vibrations and the entropy of its arrangements. The products apart have no energy here, so no rise to them is counted.", "°C": [200, 300, 400], "forward": {"rev-vdW-DF2_zero_point_change_to_the_top_eV": 0.0, "rev-vdW-DF2_prefactor_over_the_top_at_300_°C_per_s": "1.1e+13", "log10_rate_constant_per_s": {"rev-vdW-DF2": [13.0, 13.0, 13.1], "r²SCAN+rVV10": [12.9, 13.0, 13.1], "optB88-vdW": [13.0, 13.1, 13.1], "RPBE": [13.0, 13.1, 13.1], "range": [0.1, 0.1, 0.0], "range_without_RPBE": [0.1, 0.1, 0.0]}}, "from_the_gas": {"about": "Of an ideal gas that is trapped at every collision, and then either leaves or takes this step, on 15 sites a nm². It assumes a free way to where the path begins, which may be a ready hole in the layer, so the real chance may be orders of magnitude lower.", "collisions_per_site_and_s_at_10_Pa": [6300.0, 5700.0, 5300.0], "log10_chance_per_collision_if_the_way_in_is_free": {"rev-vdW-DF2": [0.0, 0.0, 0.0], "r²SCAN+rVV10": [0.0, 0.0, 0.0], "optB88-vdW": [0.0, 0.0, 0.0], "RPBE": [0.0, 0.0, 0.0], "range": [0.0, 0.0, 0.0], "range_without_RPBE": [0.0, 0.0, 0.0]}}}, "in_rev-vdW-DF2": {"apart": {"RuO4*": "Ru to 3 Ru; O to 1 Ru (×2); O to 3 Ru (×2)", "O*": "O to 3 Ru"}, "along_the_path": {"before": {"eV_against_the_top_on_the_structures_mesh": 0.0, "parting_Ru1–O4_Å": 2.5, "bonded": "Ru to 3 Ru; O to 1 Ru (×2); O to 3 Ru (×2)"}, "top": {"eV_against_the_top_on_the_structures_mesh": 0.0, "parting_Ru1–O4_Å": 2.5, "bonded": "Ru to 3 Ru; O to 1 Ru (×2); O to 3 Ru (×2)"}, "after": {"eV_against_the_top_on_the_structures_mesh": -0.06, "parting_Ru1–O4_Å": 2.87, "bonded": "Ru to 3 Ru; O to 1 Ru (×2); O to 3 Ru; O to 2 Ru"}}, "at_the_top": {"bonds_to_the_slab_Å": {"Ru1–Ru(s)": [2.5, 2.66, 2.68], "O2–Ru(s)": [1.96], "O3–Ru(s)": [1.97], "O4–Ru(s)": [2.03, 2.04, 2.13], "O5–Ru(s)": [2.03, 2.04, 2.17]}, "own_bonds_Å": {"Ru1–O2": 1.81, "Ru1–O3": 1.81}, "bader_charge_e": -2.02, "bader_charges_e": {"Ru1": 1.11, "O2": -0.72, "O3": -0.72, "O4": -0.84, "O5": -0.84}, "work_function_eV": {"the_layer_alone": 5.8, "with_it": 5.84}, "wavenumbers_cm-1": "72 103 140 177 191 213 240 348 389 413 423 485 516 672 682", "to_the_nearest_spectators_Å": ["O5–O(l) 3.06", "O4–O(l) 3.06", "O2–O(l) 3.22"], "structure_Å": "Ru1 0.00 0.00 1.99; O2 -1.46 1.08 1.95; O3 1.48 1.05 1.95; O4 1.40 -1.98 1.39; O5 -1.33 -1.95 1.40; Ru(s) 1.41 1.08 -0.01; Ru(s) 0.03 -1.46 -0.04; Ru(s) -1.37 1.08 -0.01; Ru(s) 2.69 -1.38 -0.06; Ru(s) 1.41 -3.59 -0.01; Ru(s) -1.35 -3.59 -0.01; Ru(s) -2.64 -1.38 -0.05; O(l) -4.00 -0.48 1.14; O(l) 4.05 -0.48 1.13; O(l) -1.32 4.20 1.16"}}, "notes": ["On the clean face, the saddle's mode hardly changes the reacting Ru–O distance, so it's mainly another motion, such as a turn, a slide or an approach to the slab."], "doubts": ["Some of these results are doubtful; see the notes after them."], "notes_on_the_results": {"doubts": ["In rev-vdW-DF2 3 of 4 starts of RuO4* didn't stay as they were. The lowest of those became RuO3* + O*, 0.07 eV below the given state, which may be short-lived.", "In RuO4* one Ru–O bond is 2.37 Å, against another's 1.81, so that ligand has nearly left.", "In rev-vdW-DF2 3 of 5 starts of RuO4* on the clean face didn't stay as they were. The lowest of those became RuO2* + 2 O*, 0.89 eV below the given state, which may be short-lived.", "On PET-MAD 25 of 64 starts of RuO4* on the clean face broke up, so it may split as it lands. Its state is only the lowest that stayed whole.", "In RuO4* on the clean face one Ru–O bond is 2.38 Å, against another's 1.83, so that ligand has nearly left.", "In RuO4* on the clean face one Ru–O bond is 2.37 Å, against another's 1.83, so that ligand has nearly left."]}, "run_times": ["a search for a fragment's layers with the learned potential PET-MAD (82 atoms): 707 s on 16 vCPUs (AMD EPYC).", "anneals by molecular dynamics, and relaxations with a learned potential, and not DFT (70 atoms): 83 s on one shared H100.", "relaxations with a learned potential, and not DFT (70 atoms): 1 s on one shared H100.", "rev-vdW-DF2 relaxation of a slab in our DFT code, 4 runs (70 atoms): 28 to 40 s each on 16 vCPUs (AMD EPYC).", "rev-vdW-DF2 single point on a slab in our DFT code, with a search for lower electronic states, 3 runs (70 to 75 atoms): 16 to 225 s each on 16 vCPUs (AMD EPYC).", "a search for a fragment's poses with the learned potential PET-MAD (69 atoms): 310 s on 16 vCPUs (AMD EPYC).", "a search for a step's saddles with the learned potential PET-MAD, 2 runs (69 to 75 atoms): 544 to 649 s each on 16 vCPUs (AMD EPYC).", "a search for a fragment's poses among spectators with the learned potential PET-MAD (75 atoms): 326 s on 16 vCPUs (AMD EPYC).", "rev-vdW-DF2 search for a saddle and its ends in our DFT code, with the learned potential PET-MAD choosing the steps (75 atoms): 700 s on 16 vCPUs (AMD EPYC).", "r²SCAN+rVV10 single point on a slab in our DFT code, with a search for lower electronic states, 2 runs (70 to 75 atoms): 106 to 110 s each on 16 vCPUs (AMD EPYC).", "optB88-vdW single point on a slab in our DFT code, with a search for lower electronic states, 2 runs (70 to 75 atoms): 38 to 65 s each on 16 vCPUs (AMD EPYC).", "RPBE single point on a slab in our DFT code, with a search for lower electronic states, 2 runs (70 to 75 atoms): 28 to 42 s each on 16 vCPUs (AMD EPYC).", "rev-vdW-DF2 force constants of an adsorbate by finite differences in our DFT code (75 atoms): 358 s on 16 vCPUs (AMD EPYC)."]}